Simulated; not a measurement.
{"formula": "Y3Pt7Au2", "space_group": "R-3m", "property": "optical response and colour of a metal", "method": {"name": "r²SCAN", "program": "dft", "known_error": "In our tests on 21 metals, its reflectance near 633 nm missed the measured one by 4 percentage points in the median, but by 19 to 28 in copper, TiN and AuAl₂, and in an earlier test by 38 in VN."}, "notes": ["The spectrum is that of independent particles, without local fields or spin–orbit coupling. The free electrons' damping isn't calculated, but taken as 0.1 eV. The transitions between bands are smeared by 0.1 eV, and their lifetimes, which would smooth peaks and dips, are left out.", "A reflectance is a flat surface's at normal incidence, and the colour is that of its mirror reflection in daylight. They and ε are means over polarisations. The film is free-standing and has that mean ε, and the sunlight is AM1.5G. The sphere is far smaller than the wavelength, and a value for a range is a mean over photon energy. The dip is the lowest clear local minimum from 390 to 750 nm, and its place is only rough.", "The lowest plasmon is taken as the first energy at which ε₁ rises through zero with an ε₂ under 2, or under 5 if that zero is sharp."], "values": {"unscreened_plasma_energy_of_free_electrons_eV": 2.97, "least_unscreened_plasma_energy_over_polarisations_eV": 2.85, "polarisation_of_plasmon_and_onset": "none, as they are those of the mean ε", "lowest_plasmon_eV": null, "interband_onset_eV": null, "reflectance_percent": {"450 nm": 62, "550 nm": 61, "633 nm": 59, "650 nm": 59}, "permittivity_at_633_nm": {"ε1": -0.76, "ε2": 21}, "dip_in_reflectance": {"wavelength_nm": 660, "reflectance_percent": 59}, "interband_ε2": {"0.5 eV": 80, "0.75 eV": 58, "1 eV": 44, "1.25 eV": 43, "1.5 eV": 33, "2 eV": 22, "3 eV": 12, "5 eV": 6.2}, "plasmonic_quality_−ε1/ε2_at_633_nm": 0.04, "colour_CIELAB": {"L*": 82, "a*": -1, "b*": 0, "C*": 1}, "sunlight_absorbed_by_an_opaque_piece_percent": 38, "daylight_through_a_10_nm_film_percent": 19, "width_of_hyperbolic_range_eV": 0.0, "absorption_of_a_small_sphere_in_water_um2_per_um3": {"400 to 700 nm": 14, "700 to 1350 nm": 4.4}, "mean_interband_ε2_from_800_to_2500_nm": 50}, "structure": {"cell": {"a": 5.419, "c": 26.531}, "sites": [["Y", "3a", 0, 0, 0], ["Y", "6c", 0, 0, 0.1395], ["Pt", "3b", 0, 0, 0.5], ["Pt", "18h", 0.1643, 0.8357, 0.2466], ["Au", "6c", 0, 0, 0.3336]], "relaxed_in": "r²SCAN", "starting_structure": "a guess, made by putting other elements into a known structure and scaling its cell"}, "ground_state": {"method": "r²SCAN", "program": "dft", "energy_above_hull_meV_per_atom": 80, "magnetic_order": "none"}, "notes_on_the_results": {"notes": ["The free electrons' plasma energy is 2.97 eV (3.0 across c and 2.9 along c). The mean ε₁ first rises through zero at 0.44 eV, but with an ε₂ of 90 that is too damped to count as a plasmon. The mean ε has no plasmon up to 24 eV.", "The mean ε₂ of the transitions between bands is already over 1 at 0.3 eV, the lowest energy that is looked at, so no onset is given.", "At 633 nm, by axis, ε is 9.2 + 22i across c and −21 + 20i along c. Depending on the polarisation, it reflects 50% across c and 76% along c, a contrast of 26 points.", "The absorption of a small sphere of it in water has no strong, clear peak between 0.5 and 5 eV, but rises to 73 μm² per μm³ by 5 eV. The sphere's plasmon needs ε₁ near −3.5 and a small ε₂.", "From 1.28 eV to 2.36 eV, ε₁ is negative for one polarisation and positive for another, and that is the widest of several such stretches. But to count as hyperbolic it has to be larger in size than ε₂ in both, and no such range is 0.05 eV wide. Within that stretch it comes nearest at 1.96 eV, where ε is 9.2 + 22i across c and −21 + 20i along c."]}, "run_times": {"this_property": ["r²SCAN single point with independent-particle optics (12 atoms, 256 k-points, 215 bands, k·p interpolation between the k-points): 3.4 min on 4 vCPUs (Intel Xeon)."]}}